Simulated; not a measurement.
{"formula": "Sr4ZnGa2", "space_group": "I4/mmm", "property": "electric field gradients and quadrupole couplings", "method": {"name": "r²SCAN", "program": "dft", "known_error": "In our tests on 74 crystals, none a known magnet or with a U, 83 quadrupole couplings lay typically 10% from the measured ones, but small ones can be far off, and in four salts with nearly degenerate d orbitals Fe's Mössbauer splittings were mostly 1.6 to 3 times too large."}, "notes": ["The gradients are for atoms at rest. Vzz is the tensor's principal value of largest size. A coupling is the size of eQVzz/h, for the isotope's tabulated quadrupole moment Q (Stone, IAEA, INDC(NDS)-0833, 2021).", "The gradients are those of the magnetic state, whose order, uneven filling of the orbitals or slight distortion can give a site a gradient or an asymmetry that the structure's symmetry forbids. Where it makes a site's atoms differ, the largest is given. An NQR line leaves out the hyperfine field of that order, which would split it."], "caution": "Some of these results are doubtful; see the notes after them.", "structure": {"cell": {"a": 7.789, "c": 7.713}, "sites": [["Sr", "8f", 0.25, 0.25, 0.25], ["Zn", "2a", 0, 0, 0], ["Ga", "4c", 0, 0.5, 0]], "relaxed_in": "r²SCAN", "starting_structure": "a calculated one from the Alexandria database"}, "values": {"sites": {"Sr": {"Vzz_1e21_V_per_m2": 5.05, "asymmetry": 0.34, "isotope": "87Sr", "quadrupole_coupling_size_MHz": 37.2, "highest_NQR_line_MHz": 6.14}, "Zn": {"Vzz_1e21_V_per_m2": -2.28, "asymmetry": 0.0, "isotope": "67Zn", "quadrupole_coupling_size_MHz": 6.71, "highest_NQR_line_MHz": 2.01}, "Ga": {"Vzz_1e21_V_per_m2": -4.86, "asymmetry": 0.72, "Vzz_axis": "at right angles to c", "isotope": "69Ga", "quadrupole_coupling_size_MHz": 20.1, "highest_NQR_line_MHz": 10.9}}}, "ground_state": {"method": "r²SCAN", "program": "dft", "energy_above_hull_meV_per_atom": 86, "magnetic_order": "antiferromagnetic"}, "notes_on_the_results": {"notes": ["By Löwdin's projections, Ga's p orbital along the axis of Vzz holds 0.88 electrons, and the two across it 0.74 each on average. These counts move charge from anions to cations, so they compare only between sites with like neighbours, and to about 0.03 electron. In our tests an imbalance of under 0.2 electron followed the gradient poorly.", "At Sr and Zn, a coarser mesh of k-points may change the gradient by up to a quarter, or by 0.04 × 10²¹ V/m² where it is small.", "The remaining notes are on the crystal's structure and ground state.", "Only some starts reach its moments, and DFT often gives such a metal moments that the real one lacks, so this one's may not be real."]}, "run_times": {"this_property": ["r²SCAN single point with electric field gradients, 2 runs (14 atoms, spin-polarised): 24 s (200 k-points) and 64 s (384 k-points) on 16 vCPUs (AMD EPYC).", "r²SCAN single point (14 atoms, 200 k-points, spin-polarised): 47 s on 16 vCPUs (AMD EPYC).", "Together these used 36 vCPU-minutes."]}}